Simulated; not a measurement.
{"formula": "Mg3NiAu4", "space_group": "P4/mmm", "property": "electric field gradients and quadrupole couplings", "method": {"name": "r²SCAN", "program": "dft", "known_error": "In our tests on 74 crystals, 83 quadrupole couplings of various elements lay typically 10% from the measured ones, and within 25% four times in five, though small ones can be far off."}, "notes": ["Spin–orbit coupling is left out, which can move the gradients at and beside Au. In our tests it moved some heavy elements' by next to nothing, and Bi's in Bi₂Se₃ by over half."], "caution": "Some of these results are doubtful; see the notes after them.", "structure": {"cell": {"a": 3.215, "c": 12.768}, "sites": [["Mg", "1a", 0, 0, 0], ["Mg", "2g", 0, 0, 0.2647], ["Ni", "1b", 0, 0, 0.5], ["Au", "2h", 0.5, 0.5, 0.1314], ["Au", "2h", 0.5, 0.5, 0.3887]], "relaxed_in": "r²SCAN", "starting_structure": "a calculated one from the Alexandria database"}, "values": {"sites": null}, "ground_state": {"method": "r²SCAN", "program": "dft", "energy_above_hull_meV_per_atom": 65, "magnetic_order": "none"}, "notes_on_the_results": {"notes": ["The gradients are for atoms at rest. Vzz is the tensor's principal value of largest size, in 10²¹ V/m², and η its asymmetry. C_Q is the size of eQVzz/h, for ¹⁹⁷Au, which has spin 3/2 and Q = +547 mb (Stone, IAEA, INDC(NDS)-0833, 2021). A site's number counts its element's sites in the structure's order. None is given as a value, since a gradient at Au didn't settle.", "At Au1, Vzz = +1.24 along c and η = 0, so ¹⁹⁷Au has C_Q = 16.4 MHz and its NQR line at 8.18 MHz. A coarser mesh of k-points changes it by 17%.", "The gradient at Au2 didn't settle, since its Vzz of about +0.86 changes by 0.25 on a coarser mesh of k-points.", "By Löwdin's projections, Au1's d orbitals hold 9.83 electrons, and dxy + dx²−y² − (dxz + dyz)/2 − dz² is 0.00, with z along the axis of Vzz. These counts move charge from anions to cations, so they compare only between sites with like neighbours, and to about 0.03 electron. A positive imbalance makes Vzz more positive, but uneven p orbitals, which aren't counted, often outweigh it.", "Vzz at other sites: Mg1 +0.03, Mg2 −0.04, Ni +2.04.", "At another element's site that isn't called unsure, a coarser mesh of k-points may change the gradient by up to a quarter, or by 0.04 × 10²¹ V/m² where it is small."]}, "run_times": {"this_property": ["r²SCAN single point with electric field gradients (8 atoms, 3,240 k-points, 800 eV cutoff): 40 s on 16 vCPUs (AMD EPYC).", "r²SCAN single point with electric field gradients (8 atoms, 1,452 k-points, 800 eV cutoff): 42 s on 4 vCPUs (AMD EPYC).", "r²SCAN single point (8 atoms, 676 k-points): 28 s on 4 vCPUs (AMD EPYC).", "Together these used 15 vCPU-minutes."]}}